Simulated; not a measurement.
{"formula": "La6SbO12", "space_group": "R-3", "property": "electric field gradients and quadrupole couplings", "method": {"name": "r²SCAN", "program": "dft", "known_error": "In our tests on 74 crystals, none a known magnet or with a U, 83 quadrupole couplings lay typically 10% from the measured ones, but small ones can be far off, and in four salts with nearly degenerate d orbitals Fe's Mössbauer splittings were mostly 1.6 to 3 times too large."}, "notes": ["The gradients are for atoms at rest. Vzz is the tensor's principal value of largest size. A coupling is the size of eQVzz/h, for the isotope's tabulated quadrupole moment Q (Stone, IAEA, INDC(NDS)-0833, 2021). A site's number counts its element's sites in the structure's order.", "Spin–orbit coupling is left out, which can move the gradients at and beside Sb. In our tests it moved some heavy elements' by next to nothing, and Bi's in Bi₂Se₃ by over half.", "The gradients are those of the magnetic state, whose order, uneven filling of the orbitals or slight distortion can give a site a gradient or an asymmetry that the structure's symmetry forbids. Where it makes a site's atoms differ, the largest is given. An NQR line leaves out the hyperfine field of that order, which would split it.", "The remaining notes are on the crystal's structure and ground state.", "Without a U, r²SCAN can turn an insulating oxide or halide with moments into a metal.", "r²SCAN can give a metal moments that are too large, or that the real one lacks, and can choose the wrong order."], "caution": "Some of these results are doubtful; see the notes after them.", "structure": {"cell": {"a": 10.362, "c": 9.907}, "sites": [["La", "18f", 0.051, 0.2581, 0.6534], ["Sb", "3a", 0, 0, 0], ["O", "18f", 0.0383, 0.2275, 0.4043], ["O", "18f", 0.0419, 0.1835, 0.8929]], "relaxed_in": "r²SCAN", "starting_structure": "a calculated one from the Alexandria database"}, "values": {"sites": {"La": {"Vzz_1e21_V_per_m2": -12.4, "asymmetry": 0.78, "isotope": "139La", "quadrupole_coupling_size_MHz": 61.5, "highest_NQR_line_MHz": 12.3}, "Sb": {"Vzz_1e21_V_per_m2": 5.44, "asymmetry": 0.0, "Vzz_axis": "along c", "isotope": "121Sb", "quadrupole_coupling_size_MHz": 71.5, "highest_NQR_line_MHz": 21.4}, "O1": {"Vzz_1e21_V_per_m2": 1.17, "asymmetry": 0.45, "isotope": "17O", "quadrupole_coupling_size_MHz": 0.727, "highest_NQR_line_MHz": 0.21}, "O2": {"Vzz_1e21_V_per_m2": 7.35, "asymmetry": 0.08, "isotope": "17O", "quadrupole_coupling_size_MHz": 4.55, "highest_NQR_line_MHz": 1.36}}}, "ground_state": {"method": "r²SCAN", "program": "dft", "energy_above_hull_meV_per_atom": 49, "magnetic_order": "ferromagnetic", "kind_of_order_is_decided_in_this_method": false}, "notes_on_the_results": {"notes": ["By Löwdin's projections, Sb's p orbital along the axis of Vzz holds 0.59 electrons, and the two across it 0.60 each on average. These counts move charge from anions to cations, so they compare only between sites with like neighbours, and to about 0.03 electron. In our tests an imbalance of under 0.2 electron followed the gradient poorly.", "At La, O1 and O2, a coarser mesh of k-points may change the gradient by up to a quarter, or by 0.04 × 10²¹ V/m² where it is small.", "The remaining notes are on the crystal's structure and ground state.", "The magnetic order is undecided, since no order with opposed spins was tried.", "The ground state's Fermi level lies less than 0.1 eV below a gap of about 4.1 eV, with 1 hole between them for every 19 atoms."]}, "run_times": {"this_property": ["r²SCAN single point with electric field gradients, 2 runs (19 atoms, spin-polarised): 42 s (320 k-points) and 98 s (686 k-points) on 16 vCPUs (AMD EPYC).", "r²SCAN single point (19 atoms, 320 k-points, spin-polarised): 51 s on 16 vCPUs (AMD EPYC).", "Together these used 51 vCPU-minutes."]}}